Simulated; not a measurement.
{"step": "CHC(O)O* → CC(O)O* + H*", "face": "Rh(100)", "about": "Part of a network of reactions for the thermal atomic layer deposition of Rh on itself. The slab was cut from the crystal at rev-vdW-DF2's lattice (a = 3.811 Å), and is 7.6 Å thick, with its lowest 60% of atoms held. In rev-vdW-DF2 its surface energy is 14% above that of the lowest face that was tried, (111). In rev-vdW-DF2's tests of this slab with Cl, CO and an adatom, a finer k-mesh than the energies' moved an energy of adsorption by up to 0.01 eV (0.6%), a wider cell (where the site was the same) by 0.007 eV (0.4%), and more held layers by 0.02 eV (1.1%), where the percentages are of those energies' mean size.", "method": "Plane-wave PAW DFT in our DFT code. rev-vdW-DF2 made the structures and vibrations, from starts that learned potentials proposed, and r²SCAN+rVV10, optB88-vdW and RPBE are single points on those structures. optB88-vdW is close kin to rev-vdW-DF2, so their agreement shows little, and RPBE has no dispersion, so it binds large fragments too weakly. A star marks what is adsorbed. Each fragment is alone in its cell on a clean face, where a film that grows is crowded and rough. Energies are electronic, with no zero-point energy unless they say so. The slab is Rh80, with its lowest 48 atoms held, in a cell of 1.16 nm² by 25 Å, with a dipole correction. Its k-mesh is 2×2 shifted for structures and 3×3 for energies, which are extrapolated from a Gaussian smearing of 0.2 eV. Each energy had a search for lower electronic states. rev-vdW-DF2's also tested for a magnet, and the other methods have spin only where it found one. Wavenumbers are with the slab held still, so by the reduced mass the stretch of a bond to one of its atoms is too low, by up to about half where that atom is much the lighter. Reactants and products are each at their lowest found, and apart, from runs that aren't among those timed here. Atoms count as bonded within 1.22 times the sum of their covalent radii plus 0.1 Å, and hollows of different stacking aren't told apart.", "search": "The learned potential PET-MAD began 18 scans and 40 guesses with the bonds half made, and refined the lowest, which it also tried at 24 other places. Another learned potential climbed from 32 copies of the lowest tops. DFT tried 3 of the lowest paths, and a lower one may exist. Moves between sites and conformers are taken to be faster than the step. One calculator jumped between all these structures, which is the likely cause of any warning on its trajectory's energy.", "known_errors": ["Against 15 barriers of small molecules on Ru, Rh, Ir and NiAl, derived from measurements (three are those of functionals that match molecular beams, one of them RPBE), the mean absolute error was 0.41 eV (46% of the mean size) in rev-vdW-DF2, 0.50 (55%) in r²SCAN+rVV10, 0.35 (39%) in optB88-vdW and 0.16 (18%) in RPBE. On average rev-vdW-DF2 put the 7 from the gas 0.56 eV (77%) too low, the 5 splittings on the surface 0.29 eV (31%) too low and the 3 recombinations 0.28 eV (22%) too high. In rev-vdW-DF2, 29 differences between them of over 0.2 eV (0.87 on average) were 58% off, and 86% had the right sign. So rev-vdW-DF2 missed our pass mark (0.2 eV and 25%, with differences under 50% off and 85% right in sign). RPBE met it. Trends between faces are barely tested. No measured case had a halogen, a precursor or a large ligand, or was on Mo or a silicide.", "A random 162 steps were searched again on PET-MAD alone, about three times as hard and from another seed. In rev-vdW-DF2 its top was over 0.1 eV lower (about 14% of a typical barrier) in 24, and that much higher in 11. Only 10 of the lower ones were converged saddles that lead to the products, and those were at most 0.5 eV lower.", "As a test of the program alone, VASP made r²SCAN+rVV10 single points on the same structures for 1099 steps of smaller fragments without spin. Its barriers differed from our DFT code's by a mean 0.004 eV (0.6% of their mean size), and by at most 0.03."], "outcome": "The top is a saddle that was converged on DFT's forces, with a negative curvature along its mode. DFT relaxations from its two sides gave the structures before and after it. Those could stop at 0.05 eV/Å, so either may be a shelf and no true minimum.", "top_above_the_reactants_eV": {"rev-vdW-DF2": 0.73, "r²SCAN+rVV10": 0.76, "optB88-vdW": 0.84, "RPBE": 0.67, "range": "0.17 eV, 23% of their mean size (0.11 eV without RPBE)"}, "reaction_energy_eV": {"rev-vdW-DF2": 0.06, "r²SCAN+rVV10": 0.04, "optB88-vdW": 0.17, "RPBE": -0.01, "range": "0.18 eV, of values near zero (0.13 eV without RPBE)", "signs": "too near zero to tell"}, "rates": {"about": "By transition-state theory, at kT/h over the highest in free energy of the top and the two sides, with no tunnelling, diffusion or count of equivalent paths. Where two fragments meet, a constant is per site, and is to be multiplied by both coverages. The adsorbate's atoms vibrate harmonically on a rigid slab, with imaginary modes and those under 50 cm⁻¹ raised to that, which understates the entropy of what is loosely bound.", "°C": [200, 300, 400], "forward": {"rev-vdW-DF2_zero_point_change_to_the_top_eV": -0.16, "rev-vdW-DF2_prefactor_over_the_top_at_300_°C_per_s": "1.6e+13", "log10_rate_constant_per_s": {"rev-vdW-DF2": [6.9, 8.1, 8.9], "r²SCAN+rVV10": [6.6, 7.9, 8.7], "optB88-vdW": [5.8, 7.2, 8.1], "RPBE": [7.7, 8.7, 9.4], "range": [1.9, 1.5, 1.3], "range_without_RPBE": [1.1, 0.9, 0.8]}}, "backward": {"rev-vdW-DF2_zero_point_change_to_the_top_eV": 0.0, "rev-vdW-DF2_prefactor_over_the_top_at_300_°C_per_s": "5.0e+12", "log10_rate_constant_per_s": {"rev-vdW-DF2": [5.5, 6.8, 7.7], "r²SCAN+rVV10": [5.0, 6.4, 7.3], "optB88-vdW": [5.5, 6.8, 7.7], "RPBE": [5.5, 6.8, 7.7], "range": [0.5, 0.4, 0.4], "range_without_RPBE": [0.5, 0.4, 0.4]}}}, "in_rev-vdW-DF2": {"apart": {"CHC(O)O*": "C to 2 Rh; O to 2 Rh", "CC(O)O*": "C to 4 Rh; O to 1 Rh", "H*": "H to 2 Rh"}, "along_the_path": {"before": {"eV_against_the_top_on_the_structures_mesh": -0.01, "parting_C1–H2_Å": 1.27, "bonded": "C to 4 Rh; H to 1 Rh; O to 1 Rh"}, "top": {"eV_against_the_top_on_the_structures_mesh": 0.0, "parting_C1–H2_Å": 1.4, "bonded": "C to 4 Rh; H to 1 Rh; O to 1 Rh"}, "after": {"eV_against_the_top_on_the_structures_mesh": -0.62, "parting_C1–H2_Å": 3.71, "bonded": "C to 4 Rh; H to 2 Rh; O to 1 Rh"}}, "at_the_top": {"bonds_to_the_slab_Å": {"C1–Rh(s)": [2.05, 2.11, 2.12, 2.42], "H2–Rh(s)": [1.66], "O5–Rh(s)": [2.04]}, "own_bonds_Å": {"C1–H2": 1.4, "C1–C3": 1.53, "C3–O4": 1.21, "C3–O5": 1.32}, "bader_charge_e": -0.79, "bader_charges_e": {"C1": -0.41, "H2": 0.05, "C3": 1.62, "O4": -1.08, "O5": -0.97}, "work_function_eV": {"clean": 5.37, "with_it": 6.15}, "d_band_centre_of_the_bonded_atoms_when_clean_eV": -1.69, "largest_move_of_a_slab_atom_Å": 0.14, "wavenumbers_cm-1": "309i 56 119 189 295 331 342 432 604 687 695 883 1082 1653 1800", "structure_Å": "C1 0.00 0.00 1.09; H2 -0.91 -0.90 1.68; C3 0.56 0.56 2.40; O4 0.20 0.19 3.50; O5 1.48 1.47 2.14; Rh(s) -1.26 -1.26 0.09; Rh(s) -1.15 1.45 0.07; Rh(s) 1.45 -1.15 0.07; Rh(s) 1.56 1.56 0.10"}}, "run_times": ["a search for a fragment's poses with the learned potential PET-MAD (85 atoms): 361 s on 16 vCPUs (AMD EPYC).", "a search for a step's saddles with the learned potential PET-MAD (85 atoms): 716 s on 16 vCPUs (AMD EPYC).", "rev-vdW-DF2 search for a saddle and its ends in our DFT code, with the learned potential PET-MAD choosing the steps (85 atoms): 1,082 s on 16 vCPUs (AMD EPYC).", "rev-vdW-DF2 relaxation of a slab in our DFT code (80 atoms): 67 s on 16 vCPUs (Intel Xeon).", "rev-vdW-DF2 single point on a slab in our DFT code, with a search for lower electronic states, 3 runs (80 to 85 atoms): 36 to 601 s each on 16 vCPUs (AMD EPYC, Intel Xeon).", "r²SCAN+rVV10 single point on a slab in our DFT code, with a search for lower electronic states, 2 runs (80 to 85 atoms): 157 to 245 s each on 16 vCPUs (AMD EPYC).", "optB88-vdW single point on a slab in our DFT code, with a search for lower electronic states, 2 runs (80 to 85 atoms): 47 to 129 s each on 16 vCPUs (AMD EPYC, Intel Xeon).", "RPBE single point on a slab in our DFT code, with a search for lower electronic states, 2 runs (80 to 85 atoms): 69 to 153 s each on 16 vCPUs (AMD EPYC, Intel Xeon).", "searches for saddles and their ends with a learned potential, and not DFT (85 atoms): 18 s on one shared H100.", "rev-vdW-DF2 force constants of an adsorbate by finite differences in our DFT code (85 atoms): 1,394 s on 16 vCPUs (Intel Xeon)."]}